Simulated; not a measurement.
{"formula": "MoO3", "space_group": "P2_1/m", "property": "point defect", "of": {"defect": "S on O's site", "site": ["O", "2e", 0.5961, 0.25, 0.1778]}, "method": {"name": "HSE06 supercell at one k-point, with the atoms relaxed from where r²SCAN+rVV10 left them after a search in PBEsol, and corrected for its size, with r²SCAN+rVV10's changes of energy in a larger supercell of 144 atoms", "program": "VASP 6.6.1, with our DFT code for the band gap and the permittivities, and pydefect 0.10.1 for the correction", "known_error": "This sort of defect wasn't checked systematically, but donors' levels deeper than 0.1 eV were 0.3 eV from measured ones on average, and anion vacancies' 0.5 eV; those tests had no larger supercell and no relaxation in the hybrid."}, "notes": ["No charge more positive than +4 was calculated, though it may reach one, so a level may be missing. An electron that might trap itself beside it wasn't sought. Only the nearest neighbours are listed, so longer bonds may be left out. An element's sites are numbered in the order in which the structure lists them.", "In such a compound of Mo, HSE06's gap may be too wide as well as too narrow, and the levels' depths err with it.", "The remaining notes are on the crystal's structure and ground state.", "The gap in r²SCAN+rVV10 is typically 20 to 30% too narrow, by our tests."], "caution": "Some of these results are doubtful; see the notes after them.", "structure": {"cell": {"a": 3.906, "b": 3.677, "c": 7.076, "beta": 103.56}, "sites": [["Mo", "2e", 0.1672, 0.25, 0.2102], ["O", "2e", 0.2275, 0.25, 0.4517], ["O", "2e", 0.5961, 0.25, 0.1778], ["O", "2e", 0.9438, 0.25, 0.8674]], "relaxed_in": "r²SCAN+rVV10", "starting_structure": "a calculated one from the Materials Project"}, "values": {"host_band_gap_eV": 3.54, "stable_charges": null, "transition_levels": [{"charges": "+4/+3", "above_valence_band_eV": 1.59, "below_conduction_band_eV": 1.95}, {"charges": "+3/0", "above_valence_band_eV": null, "below_conduction_band_eV": null}, {"charges": "0/-1", "above_valence_band_eV": 2.87, "below_conduction_band_eV": 0.67}], "capture_of_a_carrier": {"charge_before": 4, "captures": "electron", "zero_phonon_line_eV": 1.95, "relaxation_energy_eV": 0.25, "mean_phonon_energy_meV": 68, "huang_rhys_factor": 3.7, "classical_barrier_to_nonradiative_capture_eV": 2.89, "emission_peak_if_radiative_eV": 1.7, "emission_width_at_300_K_eV": 0.33}}, "ground_state": {"method": "r²SCAN+rVV10", "program": "our DFT code", "energy_above_hull_meV_per_atom": 24, "magnetic_order": "none"}, "notes_on_the_results": {"notes": ["Charges from +4 to −2 were calculated, in a supercell of 72 atoms whose images lie 9.6 Å apart. There, at one mean-value k-point, away from Γ, VASP relaxed 88 defect structures with PBEsol, and then, with r²SCAN+rVV10, the best at each charge that the defect held. A relaxation stops, often at its first step in the second functional, once it is predicted to gain under 4 meV more in the first or 8 meV in the second, and that gain is counted. One that runs out of steps may have up to 50 meV left. The size correction (after Kumagai and Oba) uses a static permittivity of 6 to 29 by axis. Each of three sites of O had its own search through the charges. The numbers here are for the site O2, on which the defect costs least in r²SCAN+rVV10, to within 0.1 eV, in mid-gap.", "VASP then relaxed the perfect cell and eight of the defect's structures in HSE06, on the same lattice but without dispersion forces. The perfect cell's atoms moved by up to 0.05 Å, which gained 0.55 eV, and the defect's structures were given the same moves beforehand. The valence-band top is the perfect cell's highest level, moved by r²SCAN's step from its k-point to the true top. The gap of 3.54 eV is HSE06's by our DFT code on r²SCAN's structure, plus the 0.26 eV by which relaxing widened it at the cell's k-point.", "The study in r²SCAN has these doubts. The closed shell at a charge of +2 came out unstable beside a stable open one, from whose structure it wasn't started. So a lower form or spin of it may have been missed, and its energy and levels aren't settled. The hybrid started only from its structures, so a level beside a charge of +2 isn't settled here either.", "With r²SCAN+rVV10, VASP also relaxed the states that are stable or nearly so in a larger supercell, of 144 atoms whose images lie 12.2 Å apart, and corrected them likewise. That changed their energies by −0.57 eV at +4, −0.59 eV at +3, −0.24 eV at +2, −0.35 eV at +1, −0.22 eV at 0 and −0.39 eV at −1. HSE06 wasn't run in that cell, and its energies at those charges are given the same changes. A still larger cell might move a level by up to as much again, either way.", "As the Fermi level rises through the gap, the defect's charge seems to go from +4 to +3, then 0, then −1. (+4/+3) lies 1.59 eV above the valence-band top and 1.95 eV below the conduction-band bottom. (+3/0) isn't settled, and came out 2.81 eV above the valence-band top and 0.74 eV below the conduction-band bottom. It takes more than one electron at once (negative U), and there the charge +2 lies 0.72 eV higher and +1 lies 0.14 eV higher. (0/−1) lies 2.87 eV above the valence-band top and 0.67 eV below the conduction-band bottom.", "Counting from the valence-band top, the study from r²SCAN+rVV10's energies, in HSE06's gap of 3.28 eV on r²SCAN's structure, has (+4/+3) at 1.47 eV; (+3/0) at 2.53 eV; (0/−1) at 2.75 eV. Not all of that study's levels are settled.", "At a charge of 0, it has 2 Mo at 2.09 to 2.38 Å, where O had 2 Mo at 1.72 to 2.21 Å. At a charge of −1, with one unpaired electron and 59% of the atoms' spin on one Mo, it has 2 Mo at 2.16 to 2.35 Å, where O had 2 Mo at 1.72 to 2.21 Å. At a charge of +3, with one unpaired electron and 47% of the atoms' spin on two Mo, it has 2 O at 1.55 Å, where O had 1 Mo at 1.72 Å (of which 1 Mo is now 2.54 Å away), and lies 1.2 Å off the site, and 2 O atoms have moved 0.7 Å towards the defect's site. At a charge of +4, it has 2 O at 1.55 Å, where O had 1 Mo at 1.72 Å (of which 1 Mo is now 2.55 Å away), and lies 1.2 Å off the site, and 2 O atoms have moved 0.7 Å towards the defect's site.", "At a charge of +2 it can rearrange, but the best such structure that was found misses being stable by 0.72 eV where it comes nearest: it has 1 O at 1.59 Å, where O had 1 Mo at 1.72 Å (of which 1 Mo is now 2.31 Å away), and lies 0.8 Å off the site, and one O atom has moved 0.8 Å towards the defect's site.", "The defect's own relaxation in HSE06 gained 0.08 eV at +4, 0.10 eV at +3, 0.04 eV at +2, 0.08 eV at +1, 0.02 eV at 0, 0.07 eV at −1 and 0.32 eV at −2.", "At a charge of +4 the defect can capture an electron from the conduction-band bottom, which frees 1.95 eV. The atoms then move, by 1.4 amu^½ Å in mass-weighted distance, and give 0.25 eV to phonons, so the emission peaks at 1.70 eV. Of that relaxation, 0.02 eV is the correction for the cell's size, mostly for the ions' polarisation beyond it. The motion and its forces are only those within the cell. By the forces that set off that motion, the phonons' mean energy is 68 meV, and so the Huang–Rhys factor is 3.7. That makes the band 0.31 eV wide at half its height in the cold, and 0.33 eV at 300 K. The two states' parabolas cross 2.9 eV up, which is the classical barrier to capture without light. Any error in HSE06's gap passes into these energies. Stiff modes rule the phonons' mean energy, so the Huang–Rhys factor is a lower bound. In our one test, HSE06 put the emission of C in GaN 0.6 eV too low.", "The levels on the other sites are only for information, and are from r²SCAN+rVV10's energies in the first supercell, counted from HSE06's valence-band top. On O1 it costs 0.35 eV more in mid-gap, and has (+4/+3) at 1.38 eV; (+3/+2) at 1.72 eV; (+2/0) at 1.98 eV. On O3 it costs 2.18 eV more in mid-gap, and has (+2/0) at 1.66 eV.", "The remaining notes are on the crystal's structure and ground state.", "The crystal lies 24 meV per atom above another structure of this formula, in space group P2_1/c."]}, "run_times": {"this_property": ["Our DFT code, r²SCAN single point, 2 runs (8 atoms): 6 s (90 k-points) and 10 s (384 k-points) on 4 vCPUs (AMD EPYC).", "Our DFT code, r²SCAN single point with band energies, 4 runs (8 atoms): from 7 s (90 k-points, bands at 32 k-points) to 10 s (192 k-points, bands at 4 k-points) on 4 vCPUs (AMD EPYC), summing to 33 s.", "Our DFT code, HSE06 single point with band energies (8 atoms, 90 k-points, bands at 7 k-points): 35 s on 16 vCPUs (AMD EPYC).", "Our DFT code, r²SCAN DFPT Γ-point phonons, permittivity and Born charges with their ground state (8 atoms, 90 k-points, further k-points of its own for the field's response): 23 s on 4 vCPUs (Intel Xeon 6975P-C).", "pydefect, finite-size charge corrections, 125 runs: 2 to 5 s each on 4 vCPUs (AMD EPYC), summing to 5.1 min.", "Its runs, timed or not, include those on the perfect crystal, and the semilocal search for the defect's structures."]}}